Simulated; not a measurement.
{"formula": "LiUO2(PO4)·4H2O", "space_group": "P4/n", "property": "infrared spectrum", "method": {"name": "r²SCAN+rVV10, from the harmonic vibrations at Γ and the Born charges, with the response to a field in r²SCAN", "program": "dft", "known_error": "In our tests of r²SCAN on 200 measured infrared and Raman lines of 41 crystals, half of the frequencies were within 1.6% and nine in ten within 7%, soft ones worst, but no intensity was compared with a measurement."}, "notes": ["By symmetry, the optical modes are 15Ag + 14Bg + 17Eg, seen in Raman spectra alone; 16Au + 16Eu, seen in infrared spectra alone; and 12Bu, seen in neither.", "Only a few kinds of bond are examined in naming a mode's motion, so it may also stretch others.", "The lines are at their harmonic, transverse frequencies. Stability away from Γ wasn't calculated. Intensities are areas, averaged over directions and for a mole of the formula as it's written. A relative one has the largest as 100, and is null where symmetry forbids the line. Brackets give the direction of the field that is absorbed. Only the main shares of the kinetic energy are given.", "In our test on UO₂F₂, two programs' U–O stretches differed by 5 to 7%.", "Harmonic stretches of bonds to H lie several per cent above the real ones.", "The values leave out spin–orbit coupling.", "The remaining notes are on the crystal's structure and ground state.", "Where empty 5f levels set the gap, that in r²SCAN+rVV10 can be far narrower than a hybrid functional's, and we haven't tested it against measurement.", "With spin–orbit coupling a gap in r²SCAN+rVV10 is usually too narrow, so it needn't be nearer the real one than the gap without."], "values": {"infrared_active_lines": 32, "strongest_line_cm-1": 3415, "its_intensity_km_per_mol": 5263, "total_intensity_km_per_mol": 17975, "highest_polar_longitudinal_frequency_cm-1": 3547, "lines": [{"frequency_cm-1": 50, "symmetry": "Eg", "relative_intensity": null, "raman_active": true, "kinetic_energy": "U 71%, O 24%"}, {"frequency_cm-1": 64, "symmetry": "Eu (⊥ c)", "relative_intensity": 0, "raman_active": false, "kinetic_energy": "O 70%", "motion": "shifts H₂O groups"}, {"frequency_cm-1": 69, "symmetry": "Ag", "relative_intensity": null, "raman_active": true, "kinetic_energy": "U 83%, O 17%"}, {"frequency_cm-1": 100, "symmetry": "Eg", "relative_intensity": null, "raman_active": true, "kinetic_energy": "O 88%"}, {"frequency_cm-1": 105, "symmetry": "Eu (⊥ c)", "relative_intensity": 0, "raman_active": false, "kinetic_energy": "O 87%"}, {"frequency_cm-1": 106, "symmetry": "Bg", "relative_intensity": null, "raman_active": true, "kinetic_energy": "O 71%"}, {"frequency_cm-1": 109, "symmetry": "Au (∥ c)", "relative_intensity": 0, "raman_active": false, "kinetic_energy": "O 55%, U 30%"}, {"frequency_cm-1": 116, "symmetry": "Ag", "relative_intensity": null, "raman_active": true, "kinetic_energy": "O 89%", "motion": "shifts H₂O groups"}, {"frequency_cm-1": 125, "symmetry": "Eg", "relative_intensity": null, "raman_active": true, "kinetic_energy": "O 87%"}, {"frequency_cm-1": 150, "symmetry": "Bg", "relative_intensity": null, "raman_active": true, "kinetic_energy": "O 79%", "motion": "shifts H₂O groups"}, {"frequency_cm-1": 151, "symmetry": "Au (∥ c)", "relative_intensity": 0, "raman_active": false, "kinetic_energy": "O 89%", "motion": "shifts H₂O groups"}, {"frequency_cm-1": 169, "symmetry": "Eg", "relative_intensity": null, "raman_active": true, "kinetic_energy": "O 73%, Li 17%", "motion": "shifts H₂O groups"}, {"frequency_cm-1": 177, "symmetry": "Ag", "relative_intensity": null, "raman_active": true, "kinetic_energy": "O 97%", "motion": "turns PO₄ groups"}, {"frequency_cm-1": 177, "symmetry": "Bu", "relative_intensity": null, "raman_active": false, "kinetic_energy": "O 95%"}, {"frequency_cm-1": 180, "symmetry": "Eu (⊥ c)", "relative_intensity": 0, "raman_active": false, "kinetic_energy": "O 95%"}, {"frequency_cm-1": 186, "symmetry": "Au (∥ c)", "relative_intensity": 2, "raman_active": false, "kinetic_energy": "O 69%, P 17%"}, {"frequency_cm-1": 190, "symmetry": "Eg", "relative_intensity": null, "raman_active": true, "kinetic_energy": "O 90%"}, {"frequency_cm-1": 194, "symmetry": "Bu", "relative_intensity": null, "raman_active": false, "kinetic_energy": "O 96%"}, {"frequency_cm-1": 199, "symmetry": "Eu (⊥ c)", "relative_intensity": 0, "raman_active": false, "kinetic_energy": "O 87%", "motion": "shifts H₂O groups"}, {"frequency_cm-1": 211, "symmetry": "Ag", "relative_intensity": null, "raman_active": true, "kinetic_energy": "O 89%", "motion": "shifts H₂O groups"}, {"frequency_cm-1": 229, "symmetry": "Eu (⊥ c)", "relative_intensity": 6, "raman_active": false, "kinetic_energy": "O 81%", "motion": "shifts H₂O groups"}, {"frequency_cm-1": 229, "symmetry": "Eg", "relative_intensity": null, "raman_active": true, "kinetic_energy": "O 86%", "motion": "shifts H₂O groups"}, {"frequency_cm-1": 231, "symmetry": "Bg", "relative_intensity": null, "raman_active": true, "kinetic_energy": "O 84%", "motion": "shifts H₂O groups"}, {"frequency_cm-1": 240, "symmetry": "Bu", "relative_intensity": null, "raman_active": false, "kinetic_energy": "O 92%", "motion": "shifts H₂O groups"}, {"frequency_cm-1": 241, "symmetry": "Au (∥ c)", "relative_intensity": 0, "raman_active": false, "kinetic_energy": "O 83%", "motion": "shifts H₂O groups"}, {"frequency_cm-1": 243, "symmetry": "Eu (⊥ c)", "relative_intensity": 8, "raman_active": false, "kinetic_energy": "O 85%, U 15%"}, {"frequency_cm-1": 244, "symmetry": "Eg", "relative_intensity": null, "raman_active": true, "kinetic_energy": "O 88%"}, {"frequency_cm-1": 251, "symmetry": "Bg", "relative_intensity": null, "raman_active": true, "kinetic_energy": "O 82%", "motion": "shifts H₂O groups"}, {"frequency_cm-1": 291, "symmetry": "Ag", "relative_intensity": null, "raman_active": true, "kinetic_energy": "O 88%", "motion": "shifts H₂O groups"}, {"frequency_cm-1": 299, "symmetry": "Eu (⊥ c)", "relative_intensity": 11, "raman_active": false, "kinetic_energy": "O 77%"}, {"frequency_cm-1": 299, "symmetry": "Eg", "relative_intensity": null, "raman_active": true, "kinetic_energy": "O 77%"}, {"frequency_cm-1": 308, "symmetry": "Bu", "relative_intensity": null, "raman_active": false, "kinetic_energy": "O 89%", "motion": "shifts H₂O groups"}, {"frequency_cm-1": 386, "symmetry": "Au (∥ c)", "relative_intensity": 0, "raman_active": false, "kinetic_energy": "O 94%", "motion": "bends PO₄ groups"}, {"frequency_cm-1": 397, "symmetry": "Bg", "relative_intensity": null, "raman_active": true, "kinetic_energy": "O 96%", "motion": "bends PO₄ groups"}, {"frequency_cm-1": 444, "symmetry": "Bu", "relative_intensity": null, "raman_active": false, "kinetic_energy": "O 96%", "motion": "bends PO₄ groups"}, {"frequency_cm-1": 460, "symmetry": "Ag", "relative_intensity": null, "raman_active": true, "kinetic_energy": "O 98%", "motion": "bends PO₄ groups"}, {"frequency_cm-1": 466, "symmetry": "Au (∥ c)", "relative_intensity": 0, "raman_active": false, "kinetic_energy": "Li 60%, H 25%"}, {"frequency_cm-1": 471, "symmetry": "Eg", "relative_intensity": null, "raman_active": true, "kinetic_energy": "Li 60%, O 25%"}, {"frequency_cm-1": 472, "symmetry": "Eu (⊥ c)", "relative_intensity": 2, "raman_active": false, "kinetic_energy": "Li 74%, O 21%"}, {"frequency_cm-1": 494, "symmetry": "Bg", "relative_intensity": null, "raman_active": true, "kinetic_energy": "Li 46%, H 36%, O 18%"}, {"frequency_cm-1": 524, "symmetry": "Bu", "relative_intensity": null, "raman_active": false, "kinetic_energy": "H 99%", "motion": "turns H₂O groups"}, {"frequency_cm-1": 536, "symmetry": "Eu (⊥ c)", "relative_intensity": 5, "raman_active": false, "kinetic_energy": "O 61%, P 25%", "motion": "bends PO₄ groups"}, {"frequency_cm-1": 542, "symmetry": "Bg", "relative_intensity": null, "raman_active": true, "kinetic_energy": "H 54%, O 24%, Li 19%"}, {"frequency_cm-1": 549, "symmetry": "Eg", "relative_intensity": null, "raman_active": true, "kinetic_energy": "O 67%, P 25%", "motion": "bends PO₄ groups"}, {"frequency_cm-1": 552, "symmetry": "Eu (⊥ c)", "relative_intensity": 0, "raman_active": false, "kinetic_energy": "H 82%", "motion": "turns H₂O groups"}, {"frequency_cm-1": 557, "symmetry": "Bu", "relative_intensity": null, "raman_active": false, "kinetic_energy": "H 95%", "motion": "turns H₂O groups"}, {"frequency_cm-1": 602, "symmetry": "Eg", "relative_intensity": null, "raman_active": true, "kinetic_energy": "H 82%", "motion": "turns H₂O groups"}, {"frequency_cm-1": 612, "symmetry": "Au (∥ c)", "relative_intensity": 5, "raman_active": false, "kinetic_energy": "O 67%, P 21%", "motion": "bends PO₄ groups"}, {"frequency_cm-1": 633, "symmetry": "Bg", "relative_intensity": null, "raman_active": true, "kinetic_energy": "O 57%, H 23%, P 19%", "motion": "bends PO₄ groups"}, {"frequency_cm-1": 650, "symmetry": "Ag", "relative_intensity": null, "raman_active": true, "kinetic_energy": "H 92%", "motion": "turns H₂O groups"}, {"frequency_cm-1": 657, "symmetry": "Bg", "relative_intensity": null, "raman_active": true, "kinetic_energy": "H 89%", "motion": "turns H₂O groups"}, {"frequency_cm-1": 693, "symmetry": "Eu (⊥ c)", "relative_intensity": 0, "raman_active": false, "kinetic_energy": "H 95%", "motion": "turns H₂O groups"}, {"frequency_cm-1": 699, "symmetry": "Au (∥ c)", "relative_intensity": 7, "raman_active": false, "kinetic_energy": "H 71%, Li 17%", "motion": "turns H₂O groups"}, {"frequency_cm-1": 710, "symmetry": "Eg", "relative_intensity": null, "raman_active": true, "kinetic_energy": "H 93%", "motion": "turns H₂O groups"}, {"frequency_cm-1": 711, "symmetry": "Bu", "relative_intensity": null, "raman_active": false, "kinetic_energy": "H 92%", "motion": "turns H₂O groups"}, {"frequency_cm-1": 725, "symmetry": "Bg", "relative_intensity": null, "raman_active": true, "kinetic_energy": "H 86%", "motion": "turns H₂O groups"}, {"frequency_cm-1": 727, "symmetry": "Ag", "relative_intensity": null, "raman_active": true, "kinetic_energy": "H 89%", "motion": "turns H₂O groups"}, {"frequency_cm-1": 743, "symmetry": "Au (∥ c)", "relative_intensity": 7, "raman_active": false, "kinetic_energy": "H 75%, O 17%", "motion": "turns H₂O groups"}, {"frequency_cm-1": 771, "symmetry": "Eu (⊥ c)", "relative_intensity": 22, "raman_active": false, "kinetic_energy": "H 90%", "motion": "turns H₂O groups"}, {"frequency_cm-1": 816, "symmetry": "Eg", "relative_intensity": null, "raman_active": true, "kinetic_energy": "H 93%", "motion": "turns H₂O groups"}, {"frequency_cm-1": 826, "symmetry": "Au (∥ c)", "relative_intensity": 0, "raman_active": false, "kinetic_energy": "O 90%", "motion": "stretches U–O"}, {"frequency_cm-1": 844, "symmetry": "Ag", "relative_intensity": null, "raman_active": true, "kinetic_energy": "O 99%", "motion": "stretches U–O"}, {"frequency_cm-1": 915, "symmetry": "Ag", "relative_intensity": null, "raman_active": true, "kinetic_energy": "O 76%", "motion": "stretches U–O"}, {"frequency_cm-1": 921, "symmetry": "Au (∥ c)", "relative_intensity": 7, "raman_active": false, "kinetic_energy": "O 84%", "motion": "stretches U–O"}, {"frequency_cm-1": 982, "symmetry": "Bu", "relative_intensity": null, "raman_active": false, "kinetic_energy": "O 100%", "motion": "stretches P–O symmetrically"}, {"frequency_cm-1": 992, "symmetry": "Ag", "relative_intensity": null, "raman_active": true, "kinetic_energy": "O 96%", "motion": "stretches P–O symmetrically"}, {"frequency_cm-1": 996, "symmetry": "Au (∥ c)", "relative_intensity": 0, "raman_active": false, "kinetic_energy": "H 89%", "motion": "turns H₂O groups"}, {"frequency_cm-1": 997, "symmetry": "Eu (⊥ c)", "relative_intensity": 70, "raman_active": false, "kinetic_energy": "O 57%, P 41%", "motion": "stretches P–O antisymmetrically"}, {"frequency_cm-1": 1004, "symmetry": "Bg", "relative_intensity": null, "raman_active": true, "kinetic_energy": "O 59%, P 40%", "motion": "stretches P–O antisymmetrically"}, {"frequency_cm-1": 1008, "symmetry": "Eg", "relative_intensity": null, "raman_active": true, "kinetic_energy": "O 56%, P 42%", "motion": "stretches P–O antisymmetrically"}, {"frequency_cm-1": 1015, "symmetry": "Ag", "relative_intensity": null, "raman_active": true, "kinetic_energy": "H 83%, O 16%", "motion": "turns H₂O groups"}, {"frequency_cm-1": 1110, "symmetry": "Au (∥ c)", "relative_intensity": 10, "raman_active": false, "kinetic_energy": "O 61%, P 36%", "motion": "stretches P–O antisymmetrically"}, {"frequency_cm-1": 1678, "symmetry": "Eg", "relative_intensity": null, "raman_active": true, "kinetic_energy": "H 93%", "motion": "bends H₂O groups"}, {"frequency_cm-1": 1679, "symmetry": "Eu (⊥ c)", "relative_intensity": 7, "raman_active": false, "kinetic_energy": "H 93%", "motion": "bends H₂O groups"}, {"frequency_cm-1": 1697, "symmetry": "Bu", "relative_intensity": null, "raman_active": false, "kinetic_energy": "H 94%", "motion": "bends H₂O groups"}, {"frequency_cm-1": 1701, "symmetry": "Bg", "relative_intensity": null, "raman_active": true, "kinetic_energy": "H 94%", "motion": "bends H₂O groups"}, {"frequency_cm-1": 1707, "symmetry": "Ag", "relative_intensity": null, "raman_active": true, "kinetic_energy": "H 94%", "motion": "bends H₂O groups"}, {"frequency_cm-1": 1712, "symmetry": "Au (∥ c)", "relative_intensity": 5, "raman_active": false, "kinetic_energy": "H 93%", "motion": "bends H₂O groups"}, {"frequency_cm-1": 3348, "symmetry": "Ag", "relative_intensity": null, "raman_active": true, "kinetic_energy": "H 95%", "motion": "stretches O–H"}, {"frequency_cm-1": 3349, "symmetry": "Au (∥ c)", "relative_intensity": 0, "raman_active": false, "kinetic_energy": "H 95%", "motion": "stretches O–H"}, {"frequency_cm-1": 3413, "symmetry": "Eg", "relative_intensity": null, "raman_active": true, "kinetic_energy": "H 94%", "motion": "stretches O–H"}, {"frequency_cm-1": 3415, "symmetry": "Eu (⊥ c)", "relative_intensity": 100, "raman_active": false, "kinetic_energy": "H 94%", "motion": "stretches O–H"}, {"frequency_cm-1": 3455, "symmetry": "Bg", "relative_intensity": null, "raman_active": true, "kinetic_energy": "H 92%", "motion": "stretches O–H antisymmetrically"}, {"frequency_cm-1": 3468, "symmetry": "Bu", "relative_intensity": null, "raman_active": false, "kinetic_energy": "H 93%", "motion": "stretches O–H antisymmetrically"}, {"frequency_cm-1": 3497, "symmetry": "Bg", "relative_intensity": null, "raman_active": true, "kinetic_energy": "H 96%", "motion": "stretches O–H symmetrically"}, {"frequency_cm-1": 3498, "symmetry": "Eu (⊥ c)", "relative_intensity": 4, "raman_active": false, "kinetic_energy": "H 94%", "motion": "stretches O–H"}, {"frequency_cm-1": 3502, "symmetry": "Eg", "relative_intensity": null, "raman_active": true, "kinetic_energy": "H 94%", "motion": "stretches O–H"}, {"frequency_cm-1": 3503, "symmetry": "Au (∥ c)", "relative_intensity": 58, "raman_active": false, "kinetic_energy": "H 94%", "motion": "stretches O–H"}, {"frequency_cm-1": 3525, "symmetry": "Bu", "relative_intensity": null, "raman_active": false, "kinetic_energy": "H 96%", "motion": "stretches O–H symmetrically"}, {"frequency_cm-1": 3546, "symmetry": "Ag", "relative_intensity": null, "raman_active": true, "kinetic_energy": "H 94%", "motion": "stretches O–H"}]}, "structure": {"origin_choice": 2, "cell": {"a": 6.874, "c": 8.987}, "sites": [["Li", "2a", 0.25, 0.75, 0], ["U", "2c", 0.25, 0.25, 0.3989], ["H", "8g", 0.0807, 0.1058, 0.8838], ["H", "8g", 0.0761, 0.8348, 0.2293], ["P", "2b", 0.25, 0.75, 0.5], ["O", "2c", 0.25, 0.25, 0.2003], ["O", "2c", 0.25, 0.25, 0.5973], ["O", "8g", 0.0308, 0.8063, 0.1284], ["O", "8g", 0.0798, 0.6924, 0.6021]], "relaxed_in": "r²SCAN+rVV10", "starting_structure": "a measured one from the Crystallography Open Database"}, "ground_state": {"method": "r²SCAN+rVV10", "program": "dft", "energy_above_hull_meV_per_atom": 0, "magnetic_order": "none"}, "notes_on_the_results": {"notes": ["The Born charges, as means over directions and each element's atoms, are 1.07 for Li, 4.79 for U, 0.58 for H, 3.89 for P and −1.44 for O. A line's dipole needn't follow from the mean Born charges, since their principal values run from 0.29 to 1.05 for H, from 2.69 to 4.48 for P and from −3.51 to −0.65 for O."]}, "run_times": {"this_property": ["r²SCAN+rVV10 finite-difference Γ-point phonons with their ground state (42 atoms, 36 k-points): 92 min on 16 vCPUs (AMD EPYC).", "r²SCAN DFPT permittivity and Born charges with their ground state (42 atoms, 36 k-points): 2.5 min on 16 vCPUs (AMD EPYC).", "Together these used 25 vCPU-hours."]}}